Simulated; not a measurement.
{"material": "amorphous SiO₂/largely crystalline HfO₂ with an oxide layer of 50% Dy and 50% Lu", "family": "dipole layers between amorphous silica and largely crystalline hafnia", "design": {"dopant": "Lu", "codopant": "Dy", "share": 50}, "added_cations_1e14_per_cm2": {"Dy": 3.63, "Lu": 3.63}, "method": "Learned potentials made this structure. NEP89 quenched the two films, and PET-MAD relaxed them, and then, with every mass set to 25 u, melted the middle of the stack at 5000 K, held it at 3200 K for 4.5 ps, cooled it to 1400 K in 9 ps and then to 100 K, and relaxed it. r²SCAN in our DFT code at 500 eV (PAW, Γ point, dipole correction) then relaxed it for up to 12 steps, towards 0.12 eV/Å. Atoms tagged 0 stayed where the potentials put them, and those tagged 2 moved as one body. The undoped stacks' and crystalline oxides' values were calculated beforehand in our DFT code, with the same PAW files. A threshold shift is the vacuum step of a blank, which is the same stack with a layer of HfO₂, less this stack's. The learned potential is poor for open 4f shells, so it melted Y in place of Dy, and only the DFT relaxation tells the two apart. There Dy is trivalent, with its 4f electrons held in the core, so their levels are left out of the gap.", "check_against_measurements": "This method missed its check: for six elements, differences between mean shifts were 0.32 V off, where 0.25 was allowed and predicting no change gives 0.44. That supports a large change's direction, and not its size. The other quantities are unchecked. Measured with Dy alone, in other stacks: about −0.25 V from a 1 nm cap, of which an unknown share reached the interface (Van Elshocht et al., Journal of Vacuum Science and Technology B 27, 209, 2009). No measured shift was compared for Lu.", "limits": "There is no silicon channel, gate metal or fixed charge, and the layer was put at the interface by hand. The potentials have no explicit long-range electrostatics. PET-MAD's energies favour large dipoles more than r²SCAN's do, so it probably exaggerates differences between layers. The slab's free faces can set its gap. The melt's height is fixed by an assumed volume for each oxide, which the added thickness mostly repeats.", "note": "This is one small glass. Its step scatters from glass to glass by 0.6 to 1.2 V, depending on the layer, so only the mean of many is a prediction. A state's shares are as our DFT code divides it among the atoms, and another division would give other shares.", "caution": "Some of these results are doubtful; see the notes after them.", "zero_of_the_shifts": "The blank only adds HfO₂ to HfO₂, which should shift nothing, yet its vacuum step lies 0.26 ± 0.05 V from that of the stack with no layer, for an unknown cause. So the zero of these shifts is unsure by about that much, and those from the blank were mostly more negative than the measured ones.", "threshold_shift_of_all_cells_V": {"mean": -0.386, "standard_error": 0.072, "cells": 128, "mean_from_the_stack_with_no_layer": -0.121}, "r2SCAN": {"vacuum_step_hafnia_less_silica_eV": 0.387, "slab_gap_eV": 3.876, "highest_filled_state_shares": {"O": 0.95, "Si": 0.0, "Hf": 0.04, "Dy": 0.0, "Lu": 0.01}, "lowest_empty_state_shares": {"O": 0.65, "Si": 0.33, "Hf": 0.0, "Dy": 0.0, "Lu": 0.02}, "threshold_shift_V": -1.804, "largest_force_left_eV_per_angstrom": 0.205, "dopants": {"Dy": {"effective_coordination_number": 5.46, "oxygen_bond_angstrom": 2.282, "share_of_its_oxygens_on_Si": 0.65, "share_of_its_oxygens_on_Hf": 0.4}, "Lu": {"effective_coordination_number": 5.23, "oxygen_bond_angstrom": 2.201, "share_of_its_oxygens_on_Si": 0.67, "share_of_its_oxygens_on_Hf": 0.33}}, "Si_O_Si_bridges": 39, "oxygens_on_one_Si": 18, "O_O_bonds": 0}, "structure_from_the_learned_potentials": {"cell_angstrom": [10.5, 10.5, 29.0], "elements": "O O O O O O Si O O O O O Si Si O O Si O O Si O O Si Si O O O Si O Si Si O O O O O Si O O O Si O O Si Si Si O Si Si Si Si Si O O Si Si O O O O O Si O O Si O O O O O O O Hf O Hf Hf O Hf Hf Hf O Hf O O O O O O O Hf Hf O Hf Hf O O O O Hf O O O Hf O O O O Hf O O O O O Hf O O O Hf Hf Hf O Hf O O O Hf Hf O O O O O O O O O O Hf Hf O O O Hf O O O O Dy O O Lu Dy Dy O O O O O Lu Lu Lu Dy O O", "tags": "11011101000011110100001111110101011001101010001011111001111110011000000121112121222212212121211121221121211211122111211112222122112212222121112211111111111111111111", "positions_angstrom": [[6.616, 6.77, 13.245], [2.795, 1.295, 13.199], [5.738, 10.232, 6.2], [4.711, 6.308, 11.208], [4.549, 5.003, 13.32], [9.663, 3.642, 13.665], [6.43, 6.566, 7.428], [3.372, 6.989, 18.356], [1.25, 0.537, 7.313], [0.655, 1.933, 5.192], [3.642, 8.702, 6.638], [6.142, 5.999, 8.95], [8.101, 3.497, 14.052], [5.328, 7.06, 9.913], [10.085, 1.218, 9.048], [4.894, 10.263, 13.269], [0.728, 7.141, 7.829], [2.217, 1.753, 9.384], [9.621, 7.134, 5.282], [8.644, 1.46, 8.167], [10.139, 5.967, 7.586], [3.02, 0.403, 5.52], [5.089, 6.461, 12.765], [9.504, 10.391, 12.236], [9.852, 7.026, 12.939], [7.505, 2.031, 14.383], [10.267, 9.374, 11.122], [1.659, 9.334, 15.354], [0.461, 9.756, 5.087], [4.595, 8.98, 14.281], [0.999, 1.764, 8.349], [1.573, 6.18, 13.976], [2.16, 6.698, 7.176], [0.776, 7.496, 9.402], [0.013, 2.94, 11.056], [4.944, 6.432, 6.713], [1.363, 0.512, 5.696], [8.175, 2.529, 9.313], [8.32, 9.548, 12.966], [7.773, 0.113, 7.941], [3.189, 0.412, 9.505], [8.379, 9.39, 5.77], [9.148, 6.511, 16.458], [7.14, 9.61, 6.827], [4.124, 10.233, 6.577], [3.674, 7.267, 7.348], [5.028, 2.365, 12.472], [10.28, 2.947, 6.177], [1.133, 8.612, 10.526], [9.884, 8.123, 16.9], [4.165, 0.984, 12.419], [9.322, 2.139, 10.455], [1.525, 0.274, 16.13], [0.056, 8.493, 7.233], [9.87, 8.713, 5.78], [5.421, 3.582, 13.463], [10.388, 0.737, 13.232], [2.17, 9.675, 9.83], [6.93, 4.04, 13.021], [0.889, 8.22, 16.243], [8.669, 0.945, 11.276], [9.252, 5.818, 6.23], [8.962, 2.128, 6.715], [6.451, 8.042, 10.527], [0.923, 7.419, 13.157], [9.746, 4.379, 5.586], [3.961, 7.389, 8.944], [6.796, 8.162, 7.491], [7.65, 5.815, 6.635], [4.055, 0.388, 8.071], [0.745, 3.134, 7.493], [4.097, 0.597, 10.824], [5.116, 6.676, 22.383], [8.622, 4.258, 20.066], [5.118, 0.415, 18.463], [8.656, 5.685, 18.577], [5.115, 2.792, 23.856], [6.849, 8.376, 19.754], [3.365, 4.088, 23.486], [1.579, 0.444, 18.389], [1.616, 2.792, 23.858], [6.867, 9.339, 23.484], [10.366, 0.309, 22.098], [6.865, 2.838, 21.902], [3.316, 9.344, 15.212], [5.118, 8.044, 23.854], [5.115, 10.484, 23.908], [4.937, 1.657, 20.171], [3.364, 2.837, 21.901], [1.69, 5.682, 18.52], [3.366, 9.338, 23.484], [6.955, 7.052, 18.125], [6.863, 4.088, 23.486], [10.39, 3.084, 19.773], [5.319, 0.98, 16.426], [5.177, 5.954, 16.344], [3.366, 0.31, 22.094], [6.77, 1.864, 18.458], [8.614, 6.674, 22.384], [10.369, 8.088, 21.898], [1.692, 1.672, 20.181], [8.624, 1.737, 20.236], [10.366, 9.336, 23.485], [1.667, 4.199, 19.952], [3.367, 5.56, 22.097], [3.437, 4.478, 18.06], [5.115, 9.449, 20.01], [1.615, 6.674, 22.382], [8.317, 1.157, 16.628], [1.555, 5.614, 16.55], [6.959, 4.476, 18.1], [8.616, 8.043, 23.855], [8.615, 10.485, 23.913], [6.872, 3.225, 19.874], [4.97, 3.251, 15.004], [1.12, 8.902, 13.883], [10.366, 2.836, 21.904], [8.562, 0.523, 18.508], [10.318, 8.432, 19.888], [3.364, 3.053, 19.682], [10.398, 1.644, 18.358], [5.117, 1.425, 22.383], [3.367, 8.087, 21.899], [1.615, 5.234, 23.909], [5.115, 5.234, 23.911], [5.088, 5.742, 18.423], [1.615, 1.424, 22.386], [8.617, 2.793, 23.859], [8.593, 9.498, 20.06], [5.106, 4.236, 19.922], [8.612, 5.234, 23.912], [6.864, 5.56, 22.096], [1.568, 6.98, 20.244], [6.869, 8.088, 21.898], [1.615, 8.042, 23.853], [6.868, 0.312, 22.096], [1.616, 10.483, 23.911], [3.35, 8.397, 19.766], [10.364, 4.088, 23.488], [1.522, 9.522, 19.871], [5.208, 6.935, 20.178], [6.839, 9.806, 18.226], [8.618, 1.425, 22.387], [10.363, 5.56, 22.098], [3.138, 1.824, 17.98], [1.947, 3.359, 14.873], [5.949, 8.762, 15.125], [7.519, 10.406, 15.092], [7.981, 4.406, 15.414], [10.329, 7.163, 18.317], [0.929, 2.499, 13.094], [3.272, 5.173, 15.372], [3.315, 1.633, 15.62], [1.709, 7.737, 11.742], [8.632, 8.768, 16.022], [8.595, 6.929, 20.223], [10.317, 4.531, 18.241], [10.099, 9.55, 17.988], [8.019, 7.709, 12.015], [7.026, 6.956, 15.855], [6.792, 2.728, 16.472], [10.437, 5.154, 15.236], [3.378, 9.81, 18.227], [4.183, 7.602, 13.501]]}, "structure_after_r2SCAN": {"cell_angstrom": [10.5, 10.5, 29.0], "elements": "O O O O O O Si O O O O O Si Si O O Si O O Si O O Si Si O O O Si O Si Si O O O O O Si O O O Si O O Si Si Si O Si Si Si Si Si O O Si Si O O O O O Si O O Si O O O O O O O Hf O Hf Hf O Hf Hf Hf O Hf O O O O O O O Hf Hf O Hf Hf O O O O Hf O O O Hf O O O O Hf O O O O O Hf O O O Hf Hf Hf O Hf O O O Hf Hf O O O O O O O O O O Hf Hf O O O Hf O O O O Dy O O Lu Dy Dy O O O O O Lu Lu Lu Dy O O", "tags": "11011101000011110100001111110101011001101010001011111001111110011000000121112121222212212121211121221121211211122111211112222122112212222121112211111111111111111111", "positions_angstrom": [[6.441, 6.682, 13.256], [2.684, 1.288, 13.108], [5.738, 10.232, 6.2], [4.679, 6.224, 11.156], [4.36, 4.876, 13.223], [9.453, 3.437, 13.636], [6.43, 6.566, 7.428], [3.04, 6.79, 18.237], [1.25, 0.537, 7.313], [0.655, 1.933, 5.192], [3.642, 8.702, 6.638], [6.142, 5.999, 8.95], [7.904, 3.239, 14.024], [5.287, 7.038, 9.905], [10.076, 1.226, 9.032], [4.704, 10.138, 13.226], [0.728, 7.141, 7.829], [2.205, 1.726, 9.389], [9.621, 7.134, 5.282], [8.644, 1.46, 8.167], [10.139, 5.967, 7.586], [3.02, 0.403, 5.52], [4.931, 6.342, 12.74], [9.503, 10.336, 12.155], [9.747, 6.896, 12.44], [7.229, 1.783, 14.189], [10.29, 9.417, 11.009], [1.311, 9.16, 15.244], [0.461, 9.756, 5.087], [4.313, 8.864, 14.218], [0.999, 1.764, 8.349], [1.321, 5.955, 13.83], [2.16, 6.698, 7.176], [0.771, 7.452, 9.393], [-0.08, 3.015, 10.988], [4.944, 6.432, 6.713], [1.363, 0.512, 5.696], [8.138, 2.53, 9.286], [8.317, 9.488, 12.882], [7.773, 0.113, 7.941], [3.16, 0.363, 9.482], [8.379, 9.39, 5.77], [8.84, 6.267, 16.286], [7.14, 9.61, 6.827], [4.124, 10.233, 6.577], [3.674, 7.267, 7.348], [4.949, 2.27, 12.377], [10.28, 2.947, 6.177], [1.124, 8.578, 10.508], [9.578, 7.869, 16.738], [4.061, 0.909, 12.375], [9.26, 2.142, 10.443], [1.166, 0.106, 16.002], [0.056, 8.493, 7.233], [9.87, 8.713, 5.78], [5.238, 3.468, 13.423], [10.418, 0.704, 13.099], [2.155, 9.614, 9.745], [6.758, 3.978, 13.091], [0.626, 8.059, 16.203], [8.635, 0.919, 11.231], [9.252, 5.818, 6.23], [8.962, 2.128, 6.715], [6.344, 8.078, 10.497], [0.734, 7.205, 13.001], [9.746, 4.379, 5.586], [3.961, 7.389, 8.944], [6.796, 8.162, 7.491], [7.65, 5.815, 6.635], [4.055, 0.388, 8.071], [0.745, 3.134, 7.493], [4.063, 0.503, 10.793], [4.743, 6.46, 22.229], [8.315, 4.049, 19.867], [4.758, 0.183, 18.344], [8.296, 5.469, 18.403], [4.742, 2.576, 23.702], [6.49, 8.148, 19.616], [2.993, 3.872, 23.332], [1.224, 0.237, 18.248], [1.243, 2.577, 23.705], [6.494, 9.123, 23.33], [9.993, 0.093, 21.944], [6.493, 2.622, 21.748], [2.97, 9.234, 15.043], [4.746, 7.828, 23.7], [4.743, 10.268, 23.754], [4.545, 1.434, 20.02], [2.991, 2.621, 21.747], [1.378, 5.508, 18.406], [2.993, 9.123, 23.33], [6.649, 6.828, 17.974], [6.491, 3.872, 23.332], [10.031, 2.836, 19.605], [4.938, 0.794, 16.33], [4.847, 5.797, 16.207], [2.993, 0.094, 21.94], [6.42, 1.616, 18.356], [8.241, 6.458, 22.23], [9.996, 7.873, 21.744], [1.308, 1.462, 20.03], [8.27, 1.529, 20.089], [9.993, 9.12, 23.331], [1.263, 3.986, 19.78], [2.994, 5.345, 21.943], [3.094, 4.278, 17.949], [4.748, 9.223, 19.877], [1.243, 6.458, 22.228], [7.95, 0.892, 16.492], [1.297, 5.544, 16.449], [6.58, 4.25, 17.967], [8.244, 7.827, 23.701], [8.243, 10.269, 23.759], [6.532, 3.016, 19.734], [4.7, 3.09, 14.914], [0.719, 8.672, 13.815], [9.994, 2.62, 21.75], [8.184, 0.276, 18.384], [9.934, 8.198, 19.734], [3.0, 2.845, 19.55], [10.019, 1.396, 18.201], [4.744, 1.209, 22.23], [2.994, 7.872, 21.745], [1.243, 5.018, 23.755], [4.743, 5.018, 23.757], [4.746, 5.516, 18.29], [1.243, 1.208, 22.232], [8.244, 2.578, 23.705], [8.22, 9.288, 19.946], [4.756, 4.008, 19.791], [8.239, 5.018, 23.758], [6.492, 5.344, 21.942], [1.212, 6.781, 20.098], [6.497, 7.873, 21.744], [1.243, 7.827, 23.699], [6.496, 0.096, 21.942], [1.244, 10.268, 23.758], [2.972, 8.204, 19.628], [9.992, 3.872, 23.334], [1.133, 9.309, 19.705], [4.884, 6.704, 20.023], [6.468, 9.562, 18.088], [8.245, 1.21, 22.233], [9.991, 5.345, 21.944], [2.755, 1.625, 17.853], [1.64, 3.22, 14.906], [5.633, 8.641, 15.107], [7.287, 10.179, 14.892], [7.817, 3.97, 15.487], [9.998, 6.9, 18.175], [0.819, 2.54, 12.989], [2.945, 5.071, 15.212], [2.989, 1.451, 15.541], [1.701, 7.71, 11.728], [8.363, 8.521, 15.797], [8.246, 6.704, 20.059], [9.959, 4.242, 17.91], [9.663, 9.272, 17.844], [7.866, 7.638, 11.984], [6.702, 6.81, 15.734], [6.435, 2.461, 16.372], [10.156, 4.542, 15.59], [3.012, 9.601, 18.083], [3.976, 7.463, 13.44]]}, "notes_on_the_results": {"known_limit": "Where our DFT code holds a lanthanide's 4f shell in the core, it uses pslibrary's PAW files with an added f projector. That projector was set by agreement with VASP, so a repeat in VASP isn't wholly independent. "}, "run_times": ["melt and quench of 2 cells with the learned potential PET-MAD, 64 runs (164 atoms): 3,044 to 5,144 s each on 4 vCPUs (AMD EPYC).", "r²SCAN relaxation in our DFT code, 128 runs (164 atoms): 127 to 1,263 s each on 16 vCPUs (AMD EPYC, Intel Xeon).", "HSE06 single point in our DFT code, 4 runs (164 atoms): 567 to 900 s each on 16 vCPUs (AMD EPYC)."]}